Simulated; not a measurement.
{"formula": "BaAg6Sn2", "space_group": "P4/mmm", "property": "orbital make-up of the electronic states", "method": {"name": "r²SCAN, with Löwdin's projections of the states", "program": "our DFT code", "known_error": "In our tests on 61 crystals, our DFT code and VASP agreed within 0.05 eV on a centre and 1 point on a share nine times in ten, but another choice of orbitals often changes a share by 10 to 60% of itself, and typically moves a centre by 0.1 eV, or by 0.3 for an early metal's d and 0.7 for a metal's p."}, "notes": ["Our DFT code projects the states on free atoms' orbitals, made orthogonal by Löwdin's method, and our own script averages over energy, so counts and shares are approximate.", "A shell's centre is the mean energy of the middle 80% of its filled states, over all its element's atoms, and its marks are the means around their 10% and 90% points. Its count includes its share of the bonds, so a formally empty shell has one too.", "Energies are from the Fermi level, and states are counted down to −12 eV, or −17 for Ba 5p, Sn 5s and Sn 5p. A shell may have gaps between its marks, so its centre is a mean and needn't be a level. Weight in a distant band can pull a mark far out, and the centre too.", "Densities of states are of both spins, and are converged to about 5%, except beside narrow peaks and in dips. Those at the Fermi level are averaged over about 0.1 eV, so beside a steep edge they take in its tail.", "The rest of the states lies in shells that aren't named, such as most elements' outer s, or in no orbital, as between the atoms. Most metals' empty p shells aren't projected on, so their neighbours' counts and shares take in part of that weight.", "The empty d shell of Ba is projected on for the shares, and not for the counts.", "The d shell of Ba is wide enough to take in part of the neighbours' states, so its weight at the Fermi level can be too high.", "These states are calculated without spin–orbit coupling, which would split Ba 5p and Sn 5p."], "values": {"filled_shells": {"Ba 5p": {"electrons_per_atom": 6.0, "centre_eV": -13.8, "lower_mark_eV": -13.9, "upper_mark_eV": -13.5}, "Ag 4d": {"electrons_per_atom": 9.9, "centre_eV": -4.81, "lower_mark_eV": -5.9, "upper_mark_eV": -3.7}, "Sn 5s": {"electrons_per_atom": 1.6, "centre_eV": -7.47, "lower_mark_eV": -9.0, "upper_mark_eV": -2.5}, "Sn 5p": {"electrons_per_atom": 3.4, "centre_eV": -2.44, "lower_mark_eV": -6.1, "upper_mark_eV": -0.5}}, "states_at_the_fermi_level_per_eV_per_atom": 0.29, "mean_states_per_eV_per_atom_in_ranges_from_the_fermi_level": {"−1.5 to 0 eV": 0.39, "−0.3 to 0 eV": 0.29, "0 to 0.3 eV": 0.29, "0 to 1.5 eV": 0.3}, "shares_at_the_fermi_level_percent": {"Sn 5p": 38, "Ba 5d": 14, "Ag 4d": 10, "Sn 5s": 4, "the rest": 34}, "states_at_the_fermi_level_per_eV_per_atom_of_its_element": {"Ba 5d": 0.36, "Ag 4d": 0.043, "Sn 5s": 0.056, "Sn 5p": 0.49}}, "structure": {"cell": {"a": 4.802, "c": 8.921}, "sites": [["Ba", "1a", 0, 0, 0], ["Ag", "1b", 0, 0, 0.5], ["Ag", "1d", 0.5, 0.5, 0.5], ["Ag", "4i", 0, 0.5, 0.3268], ["Sn", "2h", 0.5, 0.5, 0.1637]], "relaxed_in": "r²SCAN", "starting_structure": "a calculated one from the Alexandria database"}, "ground_state": {"method": "r²SCAN", "program": "our DFT code", "energy_above_hull_meV_per_atom": 34, "magnetic_order": "none"}, "notes_on_the_results": {"notes": ["Within 1.5 eV of the Fermi level the density of states, per eV and atom and averaged over about 0.1 eV, is highest (0.47) at −1.20 eV. Within 1.5 eV of the Fermi level it is lowest (0.26) at the upper end of that range."]}, "run_times": {"this_property": ["Our DFT code, r²SCAN single point with density of states, 2 runs (9 atoms, 256 k-points, 1,568-point k-mesh for the density of states): 12 to 21 s each on 16 vCPUs (AMD EPYC).", "Of these, the runs added for the analysis of the shells (methods run: r²SCAN) used 5.6 vCPU-minutes.", "Of these, the runs added for the analysis of the Fermi level (methods run: r²SCAN) used 3.2 vCPU-minutes.", "A calculation may also rest on runs that weren't added for it."]}}